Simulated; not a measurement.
{"property": "hyperfine couplings of a paramagnetic defect, as ESR and ENDOR would see them", "host": "4H-SiC", "formula": "SiC", "defect": "C on a site of Si next to F on a site of C", "symbol": "C_Si–F_C", "charge": 2, "spin_S": "1/2", "lies_on": "the hexagonal site of Si and the quasi-cubic site of C", "method": "Every coupling is calculated by DFT, and not measured, in the plane-wave PAW program VASP 6.6.1 (a patched build), with the tensors as in Szász, Hornos, Marsman and Gali (Phys. Rev. B 88, 075202). Each is under its method's name: the screened hybrid HSE06; DD-PBE0, an unscreened hybrid with a share of 1/ε∞ = 0.151 of exact exchange (with ε∞ from r²SCAN in our DFT code); the meta-GGA r²SCAN; or the GGA PBEsol. With less exact exchange a trapped carrier tends to spread further. The cell has 160 sites, on r²SCAN's lattice from our DFT code, with the Γ point alone, a cutoff of 400 eV and the PAW files C, F and Si_GW. The starting structure and the spin came from an earlier search over sites, shapes and spins, in r²SCAN and HSE06 in our DFT code. HSE06 relaxed it at that spin, aiming at forces under 0.05 eV/Å. Each method was then made self-consistent at that one structure and spin, from HSE06's orbitals. To show the one k-point's error, which is probably smaller in the hybrids, PBEsol was also run on a 2×2×2 Monkhorst–Pack mesh. The contact term includes VASP's perturbative term for the core's polarisation at C and F, which VASP finds with a GGA's potential in every method. It leaves out the frozen core's polarisation at Si. The calculation is scalar-relativistic, with no spin–orbit coupling, and so has no g shift and no orbital term. It has no vibrations either. Nuclear spins, moments and abundances are from EasySpin's table, after Stone (IAEA INDC(NDS)-0658 and 0650).", "lab_check": "For nuclei other than transition-metal guests' own, the method passed its check against 73 measured couplings of 45 centres: HSE06's median error in a coupling's size was 7%, with 65 within 30%. DD-PBE0's was 7%, r²SCAN's 10% and PBEsol's 19%. HSE06's median error in 16 measured quadrupole couplings' sizes was 8%, and 58 of 71 centres had the point group of their source's model. Signs weren't checked, and many of the measured values were read from abstracts or from others' tables. Another 8 measured centres have no finished calculation.", "known_error": "In tests in HSE06 on a few centres, the largest coupling of the atom with the most spin changed by up to 7% in a cell twice as large (5 centres, in SiC, AlN, Si₃N₄ and HfO₂), by up to 3% with a higher cutoff and finer grids (9 centres), and by under 1% when relaxed further (10). In the first two of those tests, weaker couplings changed by up to 11% and 6%. All of those were at the Γ point. For five more centres in smaller cells of InGaZnO₄, In₂O₃ and ZnO, three of them at a mean-value point, the higher cutoff and finer grids changed none by over 4%. In narrower gaps the spin reaches further, and the errors are larger: for Se⁺ in Si, in PBEsol, 512 sites on a mesh changed the nearest Si's coupling by about 20%, and a weaker one by over a factor of two. Each PAW file was tested on a few small radicals or free ions, against all-electron X2C in PySCF in the same functional, with the coupling's operator by our own code. Each isotope below has VASP's error in a for the worst test with s-like spin, and for the worst with pure p or d spin, whose a comes from polarisation alone, where there was such a test. Those errors are percentages of the all-electron HSE06 value, and a positive one lies on the side away from zero. With p or d spin, much of r²SCAN's and PBEsol's difference from HSE06 in a is this error in the core's treatment, so b and the atoms' spins compare the functionals more fairly. The field gradients weren't tested in that way. Quadrupole couplings of B, Zn, Ga, Ge and In may be somewhat off. Searching 61 defects again, with three times the random moves, found a lower state at 7 of their 183 stable charges (4%).", "definitions": "Couplings are for H = S·A·I, with the state's whole spin S, and include the sign of the isotope's magnetic moment. The isotropic part a is the contact term. The axial part b is half of the dipolar principal value of largest size, so an axial tensor has a + 2b along its axis and a − b across it. At g = 2, 28.0 MHz splits a line by 1 mT. Vzz is the electric field gradient's principal value of largest size, and η is |Vxx − Vyy|/|Vzz|. In the methods other than HSE06, b and Vzz are from the principal values whose axes lie nearest to HSE06's. An atom's spin is the net spin, in electrons, of all the space that is nearer to it than to any other atom, so a vacancy's is shared among its neighbours. The parts by angular momentum are those within its PAW sphere, which misses much of a diffuse orbital and can take in some of a neighbour's. Places are in Å from the defect's middle. They and the axes are in the Cartesian frame of the primitive cell below. A small v is a vacancy.", "structure_in_HSE06": {"in_words": "One C lies 0.50 Å from a 4-fold site of Si, with 3 C at 1.56 to 1.57 Å. One F lies 0.38 Å from a 4-fold site of C, with 2 Si at 1.89 Å. Those two atoms are 2.70 Å apart.", "atoms_as_element_x_y_z_spin": ["C 0.00 -1.31 0.34 0.56", "F 0.00 1.31 -0.34 0.03", "C 1.35 -1.69 -0.35 0.02", "C -1.35 -1.69 -0.35 0.02", "C 0.00 -0.94 1.86 0.00", "Si -1.68 1.96 0.24 0.02", "Si 1.68 1.96 0.24 0.02", "Si 0.00 0.96 -2.78 0.02"]}, "spin_on_all_atoms_by_element": {"HSE06": {"C": 0.69, "F": 0.03, "Si": 0.29}, "DD-PBE0": {"C": 0.67, "F": 0.03, "Si": 0.3}, "r²SCAN": {"C": 0.67, "F": 0.03, "Si": 0.3}, "PBEsol": {"C": 0.61, "F": 0.03, "Si": 0.35}, "PBEsol on the mesh": {"C": 0.62, "F": 0.03, "Si": 0.34}}, "isotopes": {"¹⁹F": {"I": "1/2", "γ/2π_MHz/T": 40.078, "natural_abundance_percent": 100.0, "tests_on_radicals": {"with s-like spin": {"all_electron_a_in_HSE06_MHz": 999, "VASP's_error_percent": {"HSE06": -1, "r²SCAN": 7, "PBEsol": 0}}, "with pure p spin": {"all_electron_a_in_HSE06_MHz": 153, "VASP's_error_percent": {"HSE06": 32, "r²SCAN": 205, "PBEsol": 59}}, "VASP's_error_in_b_in_HSE06_percent": 1}}, "¹³C": {"I": "1/2", "γ/2π_MHz/T": 10.708, "natural_abundance_percent": 1.07, "tests_on_radicals": {"with s-like spin": {"all_electron_a_in_HSE06_MHz": 288, "VASP's_error_percent": {"HSE06": 1, "r²SCAN": 9, "PBEsol": 5}}, "with pure p spin": {"all_electron_a_in_HSE06_MHz": 83.2, "VASP's_error_percent": {"HSE06": 5, "r²SCAN": 40, "PBEsol": 19}}, "VASP's_error_in_b_in_HSE06_percent": 3}}, "²⁹Si": {"I": "1/2", "γ/2π_MHz/T": -8.465, "natural_abundance_percent": 4.6832, "tests_on_radicals": {"with s-like spin": {"all_electron_a_in_HSE06_MHz": -416, "VASP's_error_percent": {"HSE06": 1, "r²SCAN": -5, "PBEsol": 2}}, "with pure p spin": {"all_electron_a_in_HSE06_MHz": -145, "VASP's_error_percent": {"HSE06": 3, "r²SCAN": -15, "PBEsol": 8}}, "VASP's_error_in_b_in_HSE06_percent": -1}}}, "about_the_shells": "No symmetry was imposed on the runs. The approximate point group has those of the crystal's operations that keep the nearby atoms within 0.07 Å (0.2 Å in a flexible network, if its bonds match), and the main spins and their couplings within 15%, in HSE06 or on a mesh if one was run. Spins and tensors are averaged over it, since the supercell and its k-point often have less symmetry than the defect. Where they split like nuclei by more than that, the group found is too low. A shell is the nuclei of one element that lie about as far from the defect's middle and whose principal values match within about 5% of the largest, by symmetry or by chance. Its values are their mean, and its place, neighbours and axis are those of one of them. Only the defect's own atoms, those with the most spin and the most strongly coupled are given, and none that lies nearly as close to the defect's image in the next cell. The values are for one frozen structure, whose spin can be gathered on fewer atoms than ESR finds. A real centre that hops or tunnels between like distortions shows their average, and one on another of the host's sites may differ.", "approximate_point_group": "Cs", "shells": [{"nucleus": "¹⁹F", "count": 1, "role": "the defect's own", "place_Å": "0.00 1.31 -0.34", "from_the_nearest_atom_with_the_most_spin_Å": 2.7, "neighbours": "2 Si at 1.89 Å", "spin_on_each_atom": {"HSE06": 0.026, "DD-PBE0": 0.028, "r²SCAN": 0.027, "PBEsol": 0.034, "PBEsol on the mesh": 0.032}, "spin_in_its_sphere_in_HSE06": {"s": 0.004, "p": 0.001}, "isotropic_a_MHz": {"HSE06": 456, "DD-PBE0": 528, "r²SCAN": 498, "PBEsol": 736, "PBEsol on the mesh": 629}, "core's_part_of_a_in_HSE06_MHz": 7.34, "axial_b_MHz": {"r²SCAN": 8.61, "PBEsol": 3.99, "PBEsol on the mesh": 6.13}, "principal_values_in_HSE06_MHz": [470, 450, 448], "axis_of_b_in_HSE06": "0.00 0.97 -0.25"}, {"nucleus": "¹³C", "count": 1, "role": "the defect's own and the one with the most spin in HSE06", "place_Å": "0.00 -1.31 0.34", "neighbours": "3 C at 1.56 to 1.57 Å", "spin_on_each_atom": {"HSE06": 0.556, "DD-PBE0": 0.516, "r²SCAN": 0.557, "PBEsol": 0.403, "PBEsol on the mesh": 0.417}, "spin_in_its_sphere_in_HSE06": {"s": 0.025, "p": 0.317}, "isotropic_a_MHz": {"HSE06": 102, "DD-PBE0": 85.8, "r²SCAN": 153, "PBEsol": 54.5, "PBEsol on the mesh": 56.2}, "core's_part_of_a_in_HSE06_MHz": -70.2, "axial_b_MHz": {"HSE06": 58.2, "DD-PBE0": 54.6, "r²SCAN": 60.9, "PBEsol": 42.5, "PBEsol on the mesh": 44.2}, "principal_values_in_HSE06_MHz": [218, 43.5, 43.4], "axis_of_b_in_HSE06": "0.00 0.95 -0.31"}, {"nucleus": "²⁹Si", "count": 1, "place_Å": "0.00 0.88 2.61", "from_the_nearest_atom_with_the_most_spin_Å": 3.16, "neighbours": "4 C at 1.89 to 1.97 Å", "spin_on_each_atom": {"HSE06": 0.036, "DD-PBE0": 0.035, "r²SCAN": 0.037, "PBEsol": 0.033, "PBEsol on the mesh": 0.034}, "spin_in_its_sphere_in_HSE06": {"s": 0.013, "p": 0.015, "d": 0.001}, "isotropic_a_MHz": {"HSE06": -122, "DD-PBE0": -125, "r²SCAN": -128, "PBEsol": -129, "PBEsol on the mesh": -135}, "axial_b_MHz": {"HSE06": -5.35, "DD-PBE0": -5.11, "r²SCAN": -5.17, "PBEsol": -4.35, "PBEsol on the mesh": -4.32}, "principal_values_in_HSE06_MHz": [-133, -117, -117], "axis_of_b_in_HSE06": "0.00 0.87 0.50"}, {"nucleus": "²⁹Si", "count": 2, "place_Å": "-1.52 -3.53 0.20", "from_the_nearest_atom_with_the_most_spin_Å": 2.69, "neighbours": "4 C at 1.87 to 1.92 Å", "spin_on_each_atom": {"HSE06": 0.038, "DD-PBE0": 0.038, "r²SCAN": 0.037, "PBEsol": 0.035, "PBEsol on the mesh": 0.035}, "spin_in_its_sphere_in_HSE06": {"s": 0.008, "p": 0.011, "d": 0.006}, "isotropic_a_MHz": {"HSE06": -73.2, "DD-PBE0": -71.2, "r²SCAN": -76.6, "PBEsol": -64.7, "PBEsol on the mesh": -56.4}, "axial_b_MHz": {"HSE06": -4.46, "DD-PBE0": -4.28, "r²SCAN": -4.52, "PBEsol": -3.64, "PBEsol on the mesh": -3.74}, "principal_values_in_HSE06_MHz": [-82.1, -69.5, -67.9], "axis_of_b_in_HSE06": "-0.28 0.86 -0.43"}, {"nucleus": "²⁹Si", "count": 2, "place_Å": "-2.99 -0.84 0.21", "from_the_nearest_atom_with_the_most_spin_Å": 3.03, "neighbours": "4 C at 1.88 to 1.93 Å", "spin_on_each_atom": {"HSE06": 0.017, "DD-PBE0": 0.017, "r²SCAN": 0.017, "PBEsol": 0.018, "PBEsol on the mesh": 0.018}, "spin_in_its_sphere_in_HSE06": {"s": 0.003, "p": 0.004, "d": 0.002}, "isotropic_a_MHz": {"HSE06": -30.1, "DD-PBE0": -30.6, "r²SCAN": -31.8, "PBEsol": -31.7, "PBEsol on the mesh": -28.9}, "axial_b_MHz": {"HSE06": -1.73, "DD-PBE0": -1.68, "r²SCAN": -1.8, "PBEsol": -1.46, "PBEsol on the mesh": -1.52}, "principal_values_in_HSE06_MHz": [-33.5, -28.8, -27.9], "axis_of_b_in_HSE06": "0.82 -0.11 -0.56"}, {"nucleus": "¹³C", "count": 1, "place_Å": "0.00 -0.94 1.86", "from_the_nearest_atom_with_the_most_spin_Å": 1.57, "neighbours": "1 C at 1.57 Å and 3 Si at 1.92 to 1.97 Å", "spin_on_each_atom": {"HSE06": 0.004, "DD-PBE0": 0.007, "r²SCAN": -0.002, "PBEsol": 0.017, "PBEsol on the mesh": 0.016}, "spin_in_its_sphere_in_HSE06": {"s": -0.004, "p": -0.013}, "isotropic_a_MHz": {"HSE06": -24.1, "DD-PBE0": -20.9, "r²SCAN": -21.0, "PBEsol": -14.4, "PBEsol on the mesh": -14.7}, "core's_part_of_a_in_HSE06_MHz": 2.1, "axial_b_MHz": {"HSE06": -0.79, "DD-PBE0": -0.9, "r²SCAN": -0.57, "PBEsol": -1.17, "PBEsol on the mesh": -1.1}, "principal_values_in_HSE06_MHz": [-25.7, -23.9, -22.8], "axis_of_b_in_HSE06": "1.00 0.00 0.00"}, {"nucleus": "¹³C", "count": 2, "place_Å": "-3.08 -4.39 -0.45", "from_the_nearest_atom_with_the_most_spin_Å": 4.42, "neighbours": "4 Si at 1.88 to 1.89 Å", "spin_on_each_atom": {"HSE06": 0.017, "DD-PBE0": 0.017, "r²SCAN": 0.017, "PBEsol": 0.017, "PBEsol on the mesh": 0.018}, "spin_in_its_sphere_in_HSE06": {"s": 0.004, "p": 0.007}, "isotropic_a_MHz": {"HSE06": 22.0, "DD-PBE0": 22.8, "r²SCAN": 23.3, "PBEsol": 25.1, "PBEsol on the mesh": 20.6}, "core's_part_of_a_in_HSE06_MHz": -1.01, "axial_b_MHz": {"HSE06": 1.49, "DD-PBE0": 1.46, "r²SCAN": 1.47, "PBEsol": 1.35, "PBEsol on the mesh": 1.66}, "principal_values_in_HSE06_MHz": [24.9, 20.5, 20.5], "axis_of_b_in_HSE06": "0.70 0.67 0.23"}, {"nucleus": "¹³C", "count": 2, "place_Å": "-1.35 -1.69 -0.35", "from_the_nearest_atom_with_the_most_spin_Å": 1.56, "neighbours": "1 C at 1.56 Å and 3 Si at 1.92 to 1.94 Å", "spin_on_each_atom": {"HSE06": 0.016, "DD-PBE0": 0.019, "r²SCAN": 0.011, "PBEsol": 0.027, "PBEsol on the mesh": 0.028}, "spin_in_its_sphere_in_HSE06": {"s": -0.004, "p": -0.007}, "isotropic_a_MHz": {"HSE06": -22.0, "DD-PBE0": -19.2, "r²SCAN": -18.9, "PBEsol": -13.1, "PBEsol on the mesh": -13.2}, "core's_part_of_a_in_HSE06_MHz": 0.81, "axial_b_MHz": {"HSE06": 1.81, "DD-PBE0": 1.92, "r²SCAN": 1.58, "PBEsol": 2.21, "PBEsol on the mesh": 2.31}, "principal_values_in_HSE06_MHz": [-24.8, -22.9, -18.4], "axis_of_b_in_HSE06": "0.14 0.96 -0.26"}], "agreement_between_methods": {"about": "Each is against HSE06. The overlap is 1 − Σ|s − s′|/Σ(|s| + |s′|) over all atoms, and is 1 where their spins are the same. The counts and the mean are over the shells above that have a principal value of 5 MHz or more in HSE06, and the mean is of the changes' sizes, in the principal value whose axis lies nearest to that of HSE06's largest.", "DD-PBE0": {"overlap_of_the_atoms'_spins": 0.96, "shells_with_the_same_sign_of_a": "8 of 8", "same_strongest_shell": true, "mean_change_in_the_largest_principal_value_percent": 7}, "r²SCAN": {"overlap_of_the_atoms'_spins": 0.98, "shells_with_the_same_sign_of_a": "8 of 8", "same_strongest_shell": true, "mean_change_in_the_largest_principal_value_percent": 10}, "PBEsol": {"overlap_of_the_atoms'_spins": 0.84, "shells_with_the_same_sign_of_a": "8 of 8", "same_strongest_shell": true, "mean_change_in_the_largest_principal_value_percent": 24}}, "host_crystal": {"space_group": "P6_3mc", "primitive_cell_Å": ["3.0779 0.0000 0.0000", "-1.5390 2.6655 0.0000", "0.0000 0.0000 10.0772"], "supercell_matrix": [[0, 4, 0], [2, -1, -1], [-5, -2, 0]], "nearest_image_Å": 12.3}, "run_times": ["a rough start in PBEsol or PBEsol+U, an HSE06 relaxation, and the couplings in HSE06 and then in the three other methods, and in PBEsol on a mesh, in VASP (160 atoms): 1,923 s on 16 vCPUs (Intel Xeon)."]}